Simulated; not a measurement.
{"property": "core-level binding energies and their shifts (XPS)", "surface": "bare monoclinic HfO₂(001)", "species": "AlMe3 (trimethylaluminium), after a reaction on the surface. It is split into C2H6Al (bonded to the surface's Hf and O) and CH3 (bonded to the surface's Hf). Within the adsorbate 1 Al–C bond opened. Within the slab 1 Hf–O bond opened and 1 Hf–O bond formed.", "structure_from": "r²SCAN+rVV10 in our DFT code relaxed it, after a search with a learned potential. That search was for the whole adsorbate and met this product on the way, so other products may lie lower, and the barrier to it wasn't calculated. In that functional it lies at -3.77 eV from the clean slab and the free adsorbate.", "series": ["Core levels of the products of the adsorption of the methylaluminium chlorides on bare monoclinic HfO₂(001), changing the number of Cl", "Core levels of the products of the adsorption of compounds of Al on bare monoclinic HfO₂(001), changing the ligands", "Core levels of the products of the adsorption of the compounds MMe3 on bare monoclinic HfO₂(001), changing the central atom M", "Core levels of the products of the adsorption of AlMe3 on bare HfO₂, changing its form and face", "Core levels of the products of the adsorption of AlMe3 on monoclinic HfO₂(001), changing how the surface is ended"], "slab": "The slab was cut from the bulk crystal, with 4 trilayers, of which the lowest is held. Its back is bare and relaxed. Here its cell has 64 O, 32 Hf, Al, 3 C and 9 H in all, on 1.06 nm², which makes 0.95 of the added species per nm². The clean face is metastable, as a rearranged form of a slab of 96 atoms lies about 0.4 eV lower in r²SCAN+rVV10.", "definition": "A binding energy is the energy that takes one electron out of that atom's core shell, with the other electrons relaxed and the nuclei held, as in the main line of an X-ray photoelectron spectrum (XPS). It counts from the clean face's vacuum level, with the substrate's own lines held where they are on the clean face, as spectra are aligned in practice. A measured spectrum counts from the sample's Fermi level, and so lies several eV lower, so it's the distances between the lines here, the substrate's included, that compare with one. A shift is this line less the other, so that a positive one is a higher binding energy. Its initial-state part is the change in the depth of the shell's Kohn–Sham level without a hole, and its final-state part is the rest, which is negative where the hole is better screened. Satellites, multiplets and vibrations are left out.", "method": "Plane-wave PAW DFT in VASP 6.6.1, in r²SCAN, HSE06 and PBEsol, all on that one structure, with a cutoff of 450 eV, real-space projectors, Gaussian smearing of 0.05 eV, the Γ point, and the Coulomb kernel cut off across the vacuum. The PAW files are O, Hf_sv_GW, Al_GW, C and H. Each energy is the difference of two self-consistent total energies, with and without the hole (ΔSCF). The hole is spherical and has no spin, and the rest of the core is frozen. The runs have no spin. The electron leaves the slab. Our own classical correction turns the thin slab, with a hole in every cell, into a thick solid with one hole. It treats the hole as a charge in a layered dielectric (after Komsa and Pasquarello, Phys. Rev. Lett. 110, 095505, 2013), whose permittivity is the slab's own answer to a field in r²SCAN. With a hole the bands' fillings are held, with few or no empty bands, so VASP's warnings of too few bands and of their order are expected. The energy is minimised until a step gains under 3 meV, or for at most 16 steps (twice, if those still gain over 30), in PBEsol from the ground state's orbitals, and then in each other functional from the last one's. That aims at the state which grows out of the ground state, though where the hole pulls an empty level down, electrons can drift into it. Charges are Bader's, from critic2, and count the hole's own. They're only a rough guide to a shift, since a hole makes its atom's basin swell, and the border between two atoms of one element moves easily. So a species' gain of Bader electrons overstates what the hole draws from the slab, most of all where its atom is bonded to the surface. A bond here is a distance within about 0.4 Å of the sum of two covalent radii. For H that is 0.3 Å, so a line's fragment may be named without an H that bridges to the surface.", "scale": "The calculation gives only differences, so each functional is made to match one measured line of each element, which no shift depends on: Al 2p3/2 at 72.7 eV from the Fermi level in aluminium (as given by Preobrajenski et al., 2021), with HSE06 made to match r²SCAN on AlCl3 gas instead; C 1s at 290.84 eV in CH4 gas (as given by Wang and Chong, 2025); Hf 4f7/2 at 14.2 eV from the Fermi level in hafnium (as given by the X-Ray Data Booklet), with HSE06 made to match r²SCAN on HfCl4 gas instead; O 1s at 539.9 eV in H2O gas (as given by Ozaki et al., 2016). ", "known_errors": "Our lab check was on OH, water and small molecules on oxides, half of them on TiO₂. r²SCAN missed 14 measured shifts between two lines of one element in one sample by 0.30 eV on average, or 11% of their mean size (HSE06 by 0.31 eV and PBEsol by 0.29 eV), and by 1.1 at most, and had the right sign in 14 of the 14 of 0.2 eV or more. It missed 4 distances between lines of unlike elements by 0.34 eV on average, or 0.16% (HSE06 by 0.26 eV and PBEsol by 0.53 eV), and by 0.5 at most. That met our own marks. It had no case like this one, with such a species on this sort of substrate, so these values' errors may be larger. A transition metal's own line in a compound is less sure: r²SCAN missed 6 measured shifts of Ti, Cr, Fe and Co between gases by 0.45 eV on average, or 18% (HSE06 by 0.30 eV). The scale of Al and Hf is set in a metallic crystal, and carries over to other materials less well. On such scales r²SCAN's binding energies of gases were off from measurements by -0.1 to +0.1 eV for Sn, -1.2 to -0.3 eV for Ti, -1.1 to -0.3 eV for Cr, +0.3 to +0.4 eV for Fe and +0.2 to +0.9 eV for Co (at most 0.3%), and no other element was tested. A distance between such a line and another element's has that error too, and shifts between like compounds should be surer. On the molecules by which we chose the PAW files, r²SCAN's shifts differed on average from those of all-electron PySCF, whose whole core relaxes, by 0.15 eV for Al (6%; 6 molecules; 0.09 eV in the final-state part alone), 0.05 eV for C (1%; 10 molecules; 0.03 eV in the final-state part alone), 0.04 eV for Hf (2%; 3 molecules; 0.25 eV in the final-state part alone) and 0.03 eV for O (2%; 8 molecules; 0.05 eV in the final-state part alone). In tests on a few insulators and semiconductors, a line moved by 0.03 eV on average and 0.16 at most with the holes twice as far apart, at the same coverage (21 holes, in PBEsol); by 0.03 eV on average and 0.10 at most with a thicker slab (9 holes, in PBEsol); by 0.01 eV on average and 0.08 at most with a finer k-mesh (15 holes, in PBEsol); by 0.03 eV on average and 0.13 at most with a cutoff of 600 eV and exact projectors (9 holes, in r²SCAN). Between our thin slabs of one compound, the distance of the substrate's own lines from each other varies by up to about 0.4 eV (0.7 in SrTiO₃). No shift of a surface species from a free molecule was checked against measurements, and such a one also has the error of the face's vacuum level. The lines are for this coverage, and include the field of the species in the other cells. In three PBEsol tests outside metals, a quarter of the coverage moved a line by 0.14 to 0.37 eV, or 14 to 27% of the species' change to the vacuum level. A line also depends on its structure: bonds 0.02 Å shorter moved one molecule's Hf 4f by 0.22 eV.", "substrate": {"about": "Its own lines are of a hole on one atom near the clean slab's middle, which is only 5 Å under its outermost atoms, moved by their initial-state shifts to the mean of that element's atoms there.", "binding_energy_eV": {"Hf 4f7/2": {"r²SCAN": 22.11, "HSE06": 22.1, "PBEsol": 21.76}, "O 1s": {"r²SCAN": 536.05, "HSE06": 536.04, "PBEsol": 536.18}}, "standard_deviation_of_those_atoms'_levels_in_r²SCAN_eV": {"Hf": 0.02, "O": 0.19}, "electronic_permittivity_in_the_slab's_middle_in_r²SCAN": 4.2, "change_of_the_vacuum_level_from_the_clean_face's_in_r²SCAN_eV": -0.13}, "lines": [{"line": "Al 2p3/2", "atom": "Al1", "which_is": "Al in C2H6Al, bonded to 2 C, and to 2 O of the surface", "atoms_like_it_with_itself": 1, "bond_lengths_ang": {"C": [1.94, 2.06], "surface O": [1.78, 1.81]}, "height_over_the_clean_face's_outermost_heavy_atom_ang": 1.3, "binding_energy_eV": {"r²SCAN": 78.83, "HSE06": 78.78, "PBEsol": 78.73}, "shifts": [{"from": "free AlMe3's Al bonded to 3 C", "eV": {"r²SCAN": -0.51, "HSE06": -0.52, "PBEsol": -0.59}, "initial-state_part_in_r²SCAN_eV": 0.85, "final-state_part_in_r²SCAN_eV": -1.36}], "in_r²SCAN": {"bader_charge_without_and_with_the_hole_e": [2.38, 2.59], "species'_gain_of_bader_electrons_with_the_hole": 0.32, "correction_for_the_hole's_images_already_included_eV": 3.28}}, {"line": "C 1s", "atom": "C2", "which_is": "C in CH3, bonded to 3 H, and to Hf of the surface", "atoms_like_it_with_itself": 1, "bond_lengths_ang": {"H": [1.1, 1.1, 1.1], "surface Hf": [2.24]}, "height_over_the_clean_face's_outermost_heavy_atom_ang": 0.9, "binding_energy_eV": {"r²SCAN": 288.24, "HSE06": 288.29, "PBEsol": 288.33}, "shifts": [{"from": "free AlMe3's C bonded to 3 H and Al", "eV": {"r²SCAN": -1.22, "HSE06": -1.19, "PBEsol": -1.22}, "initial-state_part_in_r²SCAN_eV": 0.33, "final-state_part_in_r²SCAN_eV": -1.55}], "in_r²SCAN": {"bader_charge_without_and_with_the_hole_e": [-0.48, -1.28], "species'_gain_of_bader_electrons_with_the_hole": 0.26, "correction_for_the_hole's_images_already_included_eV": 3.17}}, {"line": "C 1s", "atom": "C3", "which_is": "C in C2H6Al, bonded to 3 H and Al, and to Hf of the surface", "atoms_like_it_with_itself": 1, "bond_lengths_ang": {"H": [1.09, 1.1, 1.1], "Al": [2.06], "surface Hf": [2.48]}, "height_over_the_clean_face's_outermost_heavy_atom_ang": 1.6, "binding_energy_eV": {"r²SCAN": 289.07, "HSE06": 289.12, "PBEsol": 289.19}, "shifts": [{"from": "free AlMe3's C bonded to 3 H and Al", "eV": {"r²SCAN": -0.38, "HSE06": -0.36, "PBEsol": -0.36}, "initial-state_part_in_r²SCAN_eV": 1.02, "final-state_part_in_r²SCAN_eV": -1.4}], "in_r²SCAN": {"bader_charge_without_and_with_the_hole_e": [-0.7, -1.39], "species'_gain_of_bader_electrons_with_the_hole": 0.21, "correction_for_the_hole's_images_already_included_eV": 3.3}}, {"line": "C 1s", "atom": "C4", "which_is": "C in C2H6Al, bonded to 3 H and Al", "atoms_like_it_with_itself": 1, "bond_lengths_ang": {"H": [1.09, 1.09, 1.09], "Al": [1.94]}, "height_over_the_clean_face's_outermost_heavy_atom_ang": 3.0, "binding_energy_eV": {"r²SCAN": 288.93, "HSE06": 288.98, "PBEsol": 289.06}, "shifts": [{"from": "free AlMe3's C bonded to 3 H and Al", "eV": {"r²SCAN": -0.52, "HSE06": -0.5, "PBEsol": -0.49}, "initial-state_part_in_r²SCAN_eV": 0.49, "final-state_part_in_r²SCAN_eV": -1.01}], "in_r²SCAN": {"bader_charge_without_and_with_the_hole_e": [-0.71, -1.38], "species'_gain_of_bader_electrons_with_the_hole": 0.17, "correction_for_the_hole's_images_already_included_eV": 3.58}}, {"line": "Hf 4f7/2", "atom": "Hf5", "which_is": "surface Hf bonded to 6 O, and to C of the species", "atoms_like_it_with_itself": 1, "bond_lengths_ang": {"O": [2.0, 2.02, 2.09, 2.22, 2.44, 2.45], "species C": [2.48]}, "height_over_the_clean_face's_outermost_heavy_atom_ang": -0.8, "binding_energy_eV": {"r²SCAN": 22.18, "HSE06": 22.17, "PBEsol": 21.82}, "shifts": [{"from": "the substrate's own line", "eV": {"r²SCAN": 0.06, "HSE06": 0.07, "PBEsol": 0.06}, "initial-state_part_in_r²SCAN_eV": 0.03, "final-state_part_in_r²SCAN_eV": 0.03}], "in_r²SCAN": {"bader_charge_without_and_with_the_hole_e": [2.58, 2.67], "correction_for_the_hole's_images_already_included_eV": 3.01}}, {"line": "O 1s", "atom": "O6", "which_is": "surface O bonded to 2 Hf, and to Al of the species", "atoms_like_it_with_itself": 1, "bond_lengths_ang": {"Hf": [1.98, 2.45], "species Al": [1.78]}, "height_over_the_clean_face's_outermost_heavy_atom_ang": 0.1, "binding_energy_eV": {"r²SCAN": 535.65, "HSE06": 535.61, "PBEsol": 535.77}, "shifts": [{"from": "the substrate's own line", "eV": {"r²SCAN": -0.4, "HSE06": -0.44, "PBEsol": -0.41}, "initial-state_part_in_r²SCAN_eV": -0.72, "final-state_part_in_r²SCAN_eV": 0.32}], "in_r²SCAN": {"bader_charge_without_and_with_the_hole_e": [-1.44, -0.84], "correction_for_the_hole's_images_already_included_eV": 3.08}}, {"line": "O 1s", "atom": "O7", "which_is": "surface O bonded to 2 Hf, and to Al of the species", "atoms_like_it_with_itself": 1, "bond_lengths_ang": {"Hf": [2.02, 2.22], "species Al": [1.81]}, "height_over_the_clean_face's_outermost_heavy_atom_ang": 0.1, "binding_energy_eV": {"r²SCAN": 536.03, "HSE06": 535.99, "PBEsol": 536.13}, "shifts": [{"from": "the substrate's own line", "eV": {"r²SCAN": -0.02, "HSE06": -0.05, "PBEsol": -0.05}, "initial-state_part_in_r²SCAN_eV": -0.33, "final-state_part_in_r²SCAN_eV": 0.31}], "in_r²SCAN": {"bader_charge_without_and_with_the_hole_e": [-1.44, -0.85], "correction_for_the_hole's_images_already_included_eV": 3.07}}, {"line": "Hf 4f7/2", "atom": "Hf8", "which_is": "surface Hf bonded to 4 O, and to C of the species", "atoms_like_it_with_itself": 1, "bond_lengths_ang": {"O": [1.93, 1.97, 2.11, 2.2], "species C": [2.24]}, "height_over_the_clean_face's_outermost_heavy_atom_ang": -0.8, "binding_energy_eV": {"r²SCAN": 21.75, "HSE06": 21.72, "PBEsol": 21.47}, "shifts": [{"from": "the substrate's own line", "eV": {"r²SCAN": -0.36, "HSE06": -0.38, "PBEsol": -0.29}, "initial-state_part_in_r²SCAN_eV": -0.56, "final-state_part_in_r²SCAN_eV": 0.2}], "in_r²SCAN": {"bader_charge_without_and_with_the_hole_e": [2.5, 2.59], "correction_for_the_hole's_images_already_included_eV": 2.97}}], "agreement_of_the_functionals": {"shifts_whose_sign_they_agree_on": 6, "shifts_whose_sign_they_disagree_on": 0, "other_shifts_within_0.1_eV_of_zero_in_one_or_more": 2, "their_mean_span": "0.04 eV, or 10% of the shifts' mean size"}, "clean_face's_top_atoms'_binding_energies_in_r²SCAN_eV": ["O bonded to 2 Hf, 0.3 Å deep: 535.15", "Hf bonded to 5 O, 0.9 Å deep: 22.14", "Hf bonded to 6 O, 1.1 Å deep: 21.97", "O bonded to 3 Hf, 1.7 Å deep: 536.33", "O bonded to 4 Hf, 2.0 Å deep: 536.36", "O bonded to 4 Hf, 2.6 Å deep: 536.13"], "structure": {"about": "In Å, with z along the outward normal. The atoms with lines are numbered, and the rest of the species and the slab's nearest atoms follow.", "cell_ang": [[10.179, 0.0, 0.0], [0.0, 10.368, 0.0], [0.0, 0.0, 24.0]], "atoms": ["Al1 0.00 0.00 0.00", "C2 -3.52 -1.33 -0.44", "C3 2.04 -0.04 0.32", "C4 -1.05 0.05 1.63", "Hf5 1.68 -0.30 -2.12", "O6 0.11 1.33 -1.18", "O7 -0.12 -1.29 -1.27", "Hf8 -3.89 0.09 -2.14", "H -3.24 -0.68 0.40", "H -2.75 -2.10 -0.52", "H -4.42 -1.85 -0.08", "H 1.82 0.67 1.13", "H 2.92 0.44 -0.14", "H 2.41 -0.96 0.77", "H -0.43 0.43 2.45", "H -1.91 0.73 1.55", "H -1.43 -0.92 1.93", "O -4.98 1.40 -1.25", "O -2.40 1.17 -2.86", "Hf -0.90 2.47 -2.46", "O 3.34 -1.38 -1.84", "O 2.70 1.27 -2.89", "Hf -0.38 -2.88 -2.48", "O 1.08 -1.73 -3.52", "O -4.24 -1.56 -3.42", "O -4.81 0.97 -3.93", "O 0.39 0.86 -3.85", "O -4.75 -4.17 -1.35", "O -2.17 -3.82 -2.81", "Hf -5.71 -2.84 -2.56", "O 0.53 -4.22 -1.32", "O 0.71 3.53 -3.38", "O -1.43 -1.86 -4.16", "Hf -6.01 2.57 -2.47", "O -2.01 3.83 -1.58", "Hf -3.20 1.99 -4.78", "Hf -5.40 -0.59 -5.19", "Hf 1.89 1.99 -4.75", "O -6.48 -2.09 -4.48"]}, "run_times": ["the ground state of a slab in VASP, in PBEsol and then r²SCAN and then HSE06, with its answer to a field (109 atoms): 1,277 s on 16 vCPUs (AMD EPYC).", "a core hole of a slab in VASP, in PBEsol and then r²SCAN and then HSE06, 8 runs (109 atoms): 1,032 to 1,695 s each on 16 vCPUs (AMD EPYC, Intel Xeon)."]}